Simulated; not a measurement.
{"formula": "Hf2Ti3Sb2", "space_group": "C2/m", "property": "orbital make-up of the electronic states", "method": {"name": "r²SCAN, with Löwdin's projections of the states", "program": "our DFT code", "known_error": "In our tests on 61 crystals, our DFT code and VASP agreed within 0.05 eV on a centre and 1 point on a share nine times in ten, but another choice of orbitals often changes a share by 10 to 60% of itself, and typically moves a centre by 0.1 eV, or by 0.3 for an early metal's d and 0.7 for a metal's p."}, "notes": ["Our DFT code projects the states on free atoms' orbitals, made orthogonal by Löwdin's method, and our own script averages over energy, so counts and shares are approximate.", "A shell's centre is the mean energy of the middle 80% of its filled states, over all its element's atoms, and its marks are the means around their 10% and 90% points. Its count includes its share of the bonds, so a formally empty shell has one too.", "Energies are from the Fermi level, and states are counted down to −17 eV. A shell may have gaps between its marks, so its centre is a mean and needn't be a level. Weight in a distant band can pull a mark far out, and the centre too.", "Densities of states are of both spins, and are converged to about 5%, except beside narrow peaks and in dips. Those at the Fermi level are averaged over about 0.1 eV, so beside a steep edge they take in its tail.", "The rest of the states lies in shells that aren't named, such as most elements' outer s, or in no orbital, as between the atoms. Most metals' empty p shells aren't projected on, so their neighbours' counts and shares take in part of that weight.", "These states are calculated without spin–orbit coupling, which would split Hf 5d and Sb 5p.", "The remaining notes are on the crystal's structure and ground state.", "r²SCAN can give a metal moments that are too large, or that the real one lacks, and can choose the wrong order."], "structure": {"cell": {"a": 10.564, "b": 3.857, "c": 7.344, "beta": 108.27}, "sites": [["Hf", "4i", 0.4022, 0, 0.2573], ["Ti", "2a", 0, 0, 0], ["Ti", "4i", 0.1241, 0, 0.4413], ["Sb", "4i", 0.3209, 0, 0.807]], "relaxed_in": "r²SCAN", "starting_structure": "a calculated one from the Alexandria database"}, "values": {"filled_shells": {"Hf 5d": {"electrons_per_atom": 3.2, "centre_eV": -1.82, "lower_mark_eV": -5.4, "upper_mark_eV": -0.5}, "Ti 3d": {"electrons_per_atom": 2.9, "centre_eV": -1.42, "lower_mark_eV": -4.0, "upper_mark_eV": -0.3}, "Sb 5s": {"electrons_per_atom": 1.5, "centre_eV": -10.48, "lower_mark_eV": -11.3, "upper_mark_eV": -7.8}, "Sb 5p": {"electrons_per_atom": 3.7, "centre_eV": -3.83, "lower_mark_eV": -5.5, "upper_mark_eV": -1.8}}, "states_at_the_fermi_level_per_eV_per_atom": 0.5, "mean_states_per_eV_per_atom_in_ranges_from_the_fermi_level": {"−1.5 to 0 eV": 0.98, "−0.3 to 0 eV": 0.52, "0 to 0.3 eV": 0.6, "0 to 1.5 eV": 0.81}, "shares_at_the_fermi_level_percent": {"Ti 3d": 66, "Hf 5d": 24, "Sb 5p": 4, "Sb 5s": 1, "the rest": 6}, "states_at_the_fermi_level_per_eV_per_atom_of_its_element": {"Hf 5d": 0.42, "Ti 3d": 0.76, "Sb 5s": 0.011, "Sb 5p": 0.068}}, "ground_state": {"method": "r²SCAN", "program": "our DFT code", "energy_above_hull_meV_per_atom": 68, "magnetic_order": "antiferromagnetic"}, "notes_on_the_results": {"notes": ["Within 1.5 eV of the Fermi level the density of states, per eV and atom and averaged over about 0.1 eV, is highest (1.43) at −0.65 eV. It stays above half of that from −1.98 to −0.28 eV, which reaches beyond those 1.5 eV. Within 1.5 eV of the Fermi level it is lowest (0.47) at −0.05 eV."]}, "run_times": {"this_property": ["Our DFT code, r²SCAN single point with density of states (14 atoms, 210 k-points, 1,400-point k-mesh for the density of states, spin-polarised): 3.4 min on 16 vCPUs (AMD EPYC)."]}}